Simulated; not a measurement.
{"formula": "KTmCdBr6", "space_group": "P-31c", "property": "effective masses", "method": {"name": "r²SCAN+rVV10 without spin–orbit coupling or phonons, as the bare bands' conductivity masses, averaged over each edge's carriers at 300 K", "program": "Our DFT code and BoltzTraP2 26.3.1"}, "notes": ["A carrier's mass is the harmonic mean over directions.", "The distance to the next band is the least at one k-point, among the states within 0.1 eV of the edge.", "Real 4f levels, which are left out, can lie within the gap, and then take the place of a band edge.", "Spin–orbit coupling splits a degenerate valence top, and can make the holes' density-of-states mass lighter.", "The remaining notes are on the crystal's structure and ground state.", "Tm is calculated as trivalent, with its 4f electrons held in the core, so their moment and levels are left out. Its PAW file is pslibrary's, regenerated with an added f projector that was set by agreement with VASP.", "Tm's empty 4f level may really lie below the conduction band, and narrow the gap.", "The gap in r²SCAN+rVV10 is usually too narrow, unless a real 4f level lies inside it."], "caution": "Some of these results are doubtful; see the notes after them.", "values": {"electron_mass_mₑ": 0.81, "electron_masses_by_direction_mₑ": {"in the ab plane": 0.59, "along c": 3.2}, "electron_density_of_states_mass_mₑ": 0.86, "effective_density_of_conduction_states_at_300_K_per_cm3": 2e+19, "conduction_bottom_at": "Γ", "distance_to_the_next_conduction_band_eV": 0.0, "hole_mass_mₑ": 5.3, "hole_masses_by_direction_mₑ": {"in the ab plane": 4.2, "along c": 11}, "hole_density_of_states_mass_mₑ": 11, "effective_density_of_valence_states_at_300_K_per_cm3": 9.1e+20, "valence_top_at": "Γ", "distance_to_the_next_valence_band_eV": 0.0}, "structure": {"cell": {"a": 7.121, "c": 13.839}, "sites": [["K", "2b", 0, 0, 0], ["Tm", "2c", "1/3", "2/3", 0.25], ["Cd", "2d", "2/3", "1/3", 0.25], ["Br", "12i", 0.0024, 0.3706, 0.1344]], "relaxed_in": "r²SCAN+rVV10", "starting_structure": "a calculated one from the Alexandria database"}, "ground_state": {"method": "r²SCAN+rVV10", "program": "our DFT code", "energy_above_hull_meV_per_atom": 21, "magnetic_order_without_4f_moments": "none"}, "notes_on_the_results": {"notes": ["Two bands meet at the valence top, to within 5 meV."], "on_the_method": {"known_error": "We have no test on bands as narrow as its holes', whose masses depend strongly on the functional, and whose real carriers often hop as small polarons."}}, "run_times": {"this_property": ["Our DFT code, r²SCAN+rVV10 single point with band energies, 5 runs (18 atoms, 32 k-points): from 17 s (bands at 17 k-points) to 53 s (bands at 320 k-points) on 16 vCPUs (Intel Xeon), summing to 2.6 min.", "BoltzTraP2, band interpolation and Boltzmann transport (18 atoms, 16 bands, 228 irreducible k-points): 5 s on 4 vCPUs (AMD EPYC).", "Together these used 43 vCPU-minutes."]}}